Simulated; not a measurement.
{"formula": "C6H9NO5S", "space_group": "P2_1", "property": "band gap under pressure", "method": {"name": "r²SCAN+rVV10, from cells of slightly less and more volume with the shape and atoms relaxed, at 0 K", "program": "dft", "known_error": "In our tests of r²SCAN on nine mostly stiff crystals without moments, the gap's dE/d ln V was on average 1.0 eV from the measured one and its dE/dP 7 meV per GPa, though a soft crystal's error per GPa can be many times that."}, "notes": ["Its molecules, chains or layers are only weakly bound to one another, so the modulus, and any slope per GPa, is rough.", "The remaining notes are on the crystal's structure and ground state.", "In a crystal of molecules, the gap in r²SCAN+rVV10 was typically 35 to 45% narrower than by G₀W₀ in our tests."], "values": {"gap_slope_with_pressure_meV_per_GPa": -74.0, "gap_slope_with_log_volume_eV": 1.46, "least_direct_gap_slope_with_log_volume_eV": 1.71, "hydrostatic_bulk_modulus_GPa": 19.7}, "structure": {"cell": {"a": 7.166, "b": 5.679, "c": 9.857, "beta": 99.15}, "sites": [["C", "2a", 0.1607, -0.0158, 0.3602], ["C", "2a", 0.178, 0, 0.5022], ["C", "2a", 0.2293, 0.1648, 0.2871], ["C", "2a", 0.2636, 0.1976, 0.5691], ["C", "2a", 0.3129, 0.3626, 0.3529], ["C", "2a", 0.3299, 0.38, 0.4948], ["H", "2a", 0.0937, 0.8317, 0.3069], ["H", "2a", 0.0848, 0.0743, 0.0967], ["H", "2a", 0.1269, 0.86, 0.5615], ["H", "2a", 0.2076, 1.0201, 0.8103], ["H", "2a", 0.2271, 0.2994, 0.0893], ["H", "2a", 0.3254, 0.3642, 0.7439], ["H", "2a", 0.3193, 0.0299, 0.113], ["H", "2a", 0.3682, 0.5002, 0.294], ["H", "2a", 0.3958, 0.5331, 0.5479], ["O", "2a", 0.1589, 0.5113, 0.9493], ["O", "2a", 0.1503, 0.9081, 0.8708], ["O", "2a", 0.2827, 0.206, 0.7083], ["O", "2a", 0.3742, 0.6352, 0.7941], ["O", "2a", 0.4238, 0.768, 0.0323], ["N", "2a", 0.2161, 0.141, 0.1389], ["S", "2a", 0.288, 0.6939, 0.9147]], "relaxed_in": "r²SCAN+rVV10", "starting_structure": "a measured one from the Crystallography Open Database"}, "ground_state": {"method": "r²SCAN+rVV10", "program": "dft", "energy_above_hull_meV_per_atom": 155, "band_gap_eV": 4.03, "magnetic_order": "none"}, "notes_on_the_results": {"notes": ["With 2% less and more volume (steps of 0.02 in ln V), and the shape and atoms relaxed, the pressure changes by +0.42 and −0.37 GPa, which is a bulk modulus of 19.7 GPa. Each 1% of volume changes a by 0.38%, b by 0.64% and c by −0.02%, and the angles too.", "The r²SCAN+rVV10 gap changes by −30 meV when squeezed and by +28 meV when stretched, so dE/d ln V is 1.46 eV and dE/dP is −74.0 meV per GPa.", "The least direct gap changes by −35 meV when squeezed and by +33 meV when stretched, so its dE/d ln V is 1.71 eV and its dE/dP is −86.4 meV per GPa.", "The remaining notes are on the crystal's structure and ground state.", "Its volume ends 6% smaller than in the measured structure from which it began. The calculation leaves out thermal and zero-point expansion."]}, "run_times": {"this_property": ["r²SCAN+rVV10 relaxation in a fixed cell, 7 runs (44 atoms, 96 k-points): from 18 s (2 steps) to 78 s (5 steps) on 16 vCPUs, summing to 5.3 min.", "r²SCAN+rVV10 single point with band energies, 3 runs (44 atoms, 24 k-points, bands at 36 k-points): 11 to 14 s each on 16 vCPUs (AMD EPYC), summing to 38 s.", "Together these used 96 vCPU-minutes."]}}